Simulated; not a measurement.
{"formula": "CrFe6Ge", "space_group": "P4/mmm", "property": "orbital make-up of the electronic states", "method": {"name": "r²SCAN, with Löwdin's projections of the states", "program": "our DFT code", "known_error": "In our tests on 61 crystals, our DFT code and VASP agreed within 0.05 eV on a centre and 1 point on a share nine times in ten, but another choice of orbitals often changes a share by 10 to 60% of itself, and typically moves a centre by 0.1 eV, or by 0.3 for an early metal's d and 0.7 for a metal's p."}, "notes": ["Our DFT code projects the states on free atoms' orbitals, made orthogonal by Löwdin's method, and our own script averages over energy, so counts and shares are approximate.", "A shell's centre is the mean energy of the middle 80% of its filled states, over all its element's atoms, and its marks are the means around their 10% and 90% points. Its count includes its share of the bonds, so a formally empty shell has one too.", "Energies are from the Fermi level, and states are counted down to −12 eV, or −17 for Cr 3d, Ge 4s and Ge 4p. A shell may have gaps between its marks, so its centre is a mean and needn't be a level. Weight in a distant band can pull a mark far out, and the centre too.", "Densities of states are of both spins, and are converged to about 5%, except beside narrow peaks and in dips. Those at the Fermi level are averaged over about 0.1 eV, so beside a steep edge they take in its tail.", "The rest of the states lies in shells that aren't named, such as most elements' outer s, or in no orbital, as between the atoms. Most metals' empty p shells aren't projected on, so their neighbours' counts and shares take in part of that weight.", "The remaining notes are on the crystal's structure and ground state.", "r²SCAN puts the magnetic metals Cr, Fe and Co too low in energy beside many of their compounds, so one that has been made can seem unstable, most of all where that element is among its competing phases.", "r²SCAN can give a metal moments that are too large, or that the real one lacks, and can choose the wrong order."], "values": {"filled_shells": {"Cr 3d": {"electrons_per_atom": 5.0, "centre_eV": -3.19, "lower_mark_eV": -4.6, "upper_mark_eV": -1.1}, "Fe 3d": {"electrons_per_atom": 6.8, "centre_eV": -2.79, "lower_mark_eV": -4.8, "upper_mark_eV": -1.0}, "Ge 4s": {"electrons_per_atom": 1.5, "centre_eV": -10.17, "lower_mark_eV": -11.4, "upper_mark_eV": -4.8}, "Ge 4p": {"electrons_per_atom": 3.4, "centre_eV": -4.67, "lower_mark_eV": -7.0, "upper_mark_eV": -1.5}}, "states_at_the_fermi_level_per_eV_per_atom": 0.91, "mean_states_per_eV_per_atom_in_ranges_from_the_fermi_level": {"−1.5 to 0 eV": 0.86, "−0.3 to 0 eV": 0.85, "0 to 0.3 eV": 0.83, "0 to 1.5 eV": 0.85}, "shares_at_the_fermi_level_percent": {"Fe 3d": 75, "Cr 3d": 12, "Ge 4p": 2, "Ge 4s": 1, "the rest": 10}, "states_at_the_fermi_level_per_eV_per_atom_of_its_element": {"Cr 3d": 0.85, "Fe 3d": 0.91, "Ge 4s": 0.043, "Ge 4p": 0.18}}, "structure": {"cell": {"a": 4.116, "c": 5.65}, "sites": [["Cr", "1a", 0, 0, 0], ["Fe", "1b", 0, 0, 0.5], ["Fe", "1c", 0.5, 0.5, 0], ["Fe", "4i", 0, 0.5, 0.2493], ["Ge", "1d", 0.5, 0.5, 0.5]], "relaxed_in": "r²SCAN", "starting_structure": "a calculated one from the Open Quantum Materials Database"}, "ground_state": {"method": "r²SCAN", "program": "our DFT code", "energy_above_hull_meV_per_atom": 116, "magnetic_order": "ferrimagnetic"}, "notes_on_the_results": {"notes": ["Within 1.5 eV of the Fermi level the density of states, per eV and atom and averaged over about 0.1 eV, is highest (1.76) at −1.35 eV. Within 1.5 eV of the Fermi level it is lowest (0.26) at −0.60 eV."]}, "run_times": {"this_property": ["Our DFT code, r²SCAN single point with density of states (8 atoms, 567 k-points, 3,072-point k-mesh for the density of states, spin-polarised): 33 s on 16 vCPUs (AMD EPYC)."]}}